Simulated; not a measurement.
{"formula": "Ba2Au4In2Al", "space_group": "I4/mmm", "property": "Mössbauer parameters", "of": {"nucleus": "197Au"}, "method": {"name": "r²SCAN", "program": "dft", "known_error": "Those of linear gold(I) were 11 to 38% too small, and those of square-planar gold(III) up to 1.9 mm/s off, most of all where the measured one is near zero."}, "notes": ["Spin–orbit coupling is left out, which can move the gradients at and beside Au and In. In our tests it moved some heavy elements' by next to nothing, and Bi's in Bi₂Se₃ by over half.", "The line was fitted to shifts from −1.47 to +2.45 mm/s, so one outside that range may be further off."], "values": {"sites": {"Au": {"isomer_shift_mm_per_s": null, "quadrupole_splitting_mm_per_s": -2.93, "Vzz_1e21_V_per_m2": -27.4, "asymmetry": 0.25, "Vzz_axis": "at right angles to c (towards a neighbouring Al)"}}}, "structure": {"cell": {"a": 7.185, "c": 9.06}, "sites": [["Ba", "4d", 0, 0.5, 0.25], ["Au", "8h", 0.2536, 0.2536, 0], ["In", "4e", 0, 0, 0.3309], ["Al", "2a", 0, 0, 0]], "relaxed_in": "r²SCAN", "starting_structure": "a calculated one from the Alexandria database"}, "ground_state": {"method": "r²SCAN", "program": "dft", "energy_above_hull_meV_per_atom": 125, "magnetic_order": "none"}, "notes_on_the_results": {"notes": ["The parameters are for atoms at rest. Velocities are for the γ ray of 77.3 keV. The splitting has the sign of eQVzz, for the ground level's tabulated quadrupole moment Q of +547 mb (Stone, IAEA, INDC(NDS)-0833, 2021).", "At Au the isomer shift comes out as +5.92 mm/s.", "By Löwdin's projections in the DFT code, Au's d orbitals hold 9.69 electrons, and dxy + dx²−y² − (dxz + dyz)/2 − dz² is +0.06, with z along the axis of Vzz. These counts move charge from anions to cations, so they compare only between sites with like neighbours, and to about 0.03 electron. A positive imbalance makes Vzz more positive, but uneven p orbitals, which aren't counted, often outweigh it.", "The isomer shift is against a source in Pt, from the density at the nucleus by a straight line that is fitted to the measured shifts of 12 sites. It misses those by nearly a fifth of their range, so the shift isn't given as a value."]}, "run_times": {"this_property": ["r²SCAN single point with electric field gradients (9 atoms, 12×12×12 k-mesh): 3.0 min on 4 vCPUs (Intel Xeon).", "r²SCAN single point with electric field gradients on a coarser k-mesh as a check (9 atoms, 10×10×10 k-mesh): 33 s on 4 vCPUs (Intel Xeon).", "r²SCAN single point (9 atoms, 384 k-points): 38 s on 4 vCPUs (Intel Xeon).", "Together these used 17 vCPU-minutes."]}}